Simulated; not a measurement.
{"formula": "(O2)ZrF5", "space_group": "Cmmm", "property": "orbital make-up of the electronic states", "method": {"name": "r²SCAN+rVV10, with Löwdin's projections of the states", "program": "our DFT code", "known_error": "In our tests on 61 crystals, our DFT code and VASP agreed within 0.05 eV on a centre and 1 point on a share nine times in ten, but another choice of orbitals often changes a share by 10 to 60% of itself, and typically moves a centre by 0.1 eV, or by 0.3 for an early metal's d and 0.7 for a metal's p."}, "notes": ["Our DFT code projects the states on free atoms' orbitals, made orthogonal by Löwdin's method, and our own script averages over energy, so counts and shares are approximate.", "A shell's centre is the mean energy of the middle 80% of its filled states, over all its element's atoms, and its marks are the means around their 10% and 90% points. Its count includes its share of the bonds, so a formally empty shell has one too.", "What a shell has below the lowest energy that is counted, as in the 2s bands of N, O and F, is left out, so its count can be short.", "Energies are from the valence-band top, and states are counted down to −12 eV. A shell may have gaps between its marks, so its centre is a mean and needn't be a level. Weight in a distant band can pull a mark far out, and the centre too.", "The shares of the highest filled and the lowest empty state are means over any states that are degenerate with them. Those within 0.3 eV can differ, since a flatter band nearby can outweigh that state.", "The rest of the states lies in shells that aren't named, such as most elements' outer s, or in no orbital, as between the atoms. Most metals' empty p shells aren't projected on, so their neighbours' counts and shares take in part of that weight.", "The remaining notes are on the crystal's structure and ground state.", "Where the moments lie on non-metals, the gap in r²SCAN+rVV10 can be far narrower than a hybrid functional's.", "r²SCAN+rVV10 can choose the wrong magnetic order, or give one to a crystal that really has none."], "caution": "The crystal's structure or ground state is in some doubt; see the notes after the results.", "structure": {"cell": {"a": 6.711, "b": 9.348, "c": 7.079}, "sites": [["Zr", "4i", 0, 0.3074, 0], ["O", "4j", 0, 0.4388, 0.5], ["O", "4k", 0, 0, 0.419], ["F", "4l", 0, 0.5, 0.164], ["F", "8n", 0, 0.2462, 0.2788], ["F", "8p", 0.1981, 0.1312, 0]], "relaxed_in": "r²SCAN+rVV10", "starting_structure": "a calculated one from the Alexandria database"}, "values": {"filled_shells": {"Zr 4d": {"electrons_per_atom": 1.4, "centre_eV": -2.98, "lower_mark_eV": -3.9, "upper_mark_eV": -1.4}, "O 2p": {"electrons_per_atom": 3.4, "centre_eV": -6.87, "lower_mark_eV": -9.0, "upper_mark_eV": -0.9}, "F 2p": {"electrons_per_atom": 5.5, "centre_eV": -1.63, "lower_mark_eV": -3.4, "upper_mark_eV": -0.5}}, "shares_within_0.3_eV_of_the_valence_band_top_percent": {"F 2p": 96, "O 2p": 2, "Zr 4d": 1, "the rest": 1}, "shares_within_0.3_eV_of_the_conduction_band_bottom_percent": {"O 2p": 73, "F 2p": 25, "Zr 4d": 1, "the rest": 1}, "shares_of_the_highest_filled_state_percent": {"F 2p": 99, "the rest": 1}, "shares_of_the_lowest_empty_state_percent": {"O 2p": 85, "F 2p": 12, "Zr 4d": 2, "the rest": 1}, "other_spins_edge_below_the_valence_band_top_eV": 0.05, "other_spins_edge_above_the_conduction_band_bottom_eV": 1.13, "top_and_bottom_have_opposite_spins": false}, "ground_state": {"method": "r²SCAN+rVV10", "program": "our DFT code", "energy_above_hull_meV_per_atom": 67, "magnetic_order": "ferromagnetic", "kind_of_order_is_decided_in_this_method": false}, "notes_on_the_results": {"notes": ["The remaining notes are on the crystal's structure and ground state.", "The magnetic order is undecided, since the lowest states are too close to rank with confidence.", "The gap depends on the order: in r²SCAN+rVV10 and on the same k-points, another state, with opposed spins and no net moment, has a gap that is 0.08 eV wider."]}, "run_times": {"this_property": ["Our DFT code, r²SCAN+rVV10 single point with density of states (16 atoms, 144 k-points, 800-point k-mesh for the density of states, spin-polarised): 48 s on 16 vCPUs (AMD EPYC)."]}}